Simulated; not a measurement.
{"formula": "TlPCl3", "space_group": "P-1", "property": "relaxed structure and formation energy", "method": {"name": "r²SCAN+rVV10", "program": "our DFT code", "known_error": "On layered crystals in our tests, it missed measured formation enthalpies by 0.08 eV per atom and volumes by 1.9% on average. Its competing phases and elements may have used any of our builds. Put on one zero, their energies agreed within 0.13 meV per atom in nine of ten, but about one magnetic run in fifty ended in another state."}, "notes": ["The values with spin–orbit coupling rest on a further run, with no atom moved. All the others leave it out. In our tests on six compounds, our DFT code and VASP differed by 0.01 eV per atom on average in the coupling's effect on the formation energy.", "The hull is built from a list of measured and predicted phases of these elements, in the same method. Most of those were relaxed by a learned potential and then loosely by DFT, which in a few left the potential's cell as it was.", "Without spin–orbit coupling, which lowers free atoms of Tl, Pb, Bi and Po, the cohesive energy is too high.", "A label such as Cl1 counts that element's sites, in the structure's order.", "The formation energy is relative to hcp Tl, black P (measured enthalpies usually start from red P or else from white P, which lies higher) and Cl₂ molecules.", "Our list of phases has no other structure of this formula, so none was compared.", "Without spin–orbit coupling, the gap in r²SCAN+rVV10 of a halide of Tl or Pb is typically about 10% too narrow."], "structure": {"cell": {"a": 5.09, "b": 5.594, "c": 11.1, "alpha": 85.04, "beta": 87.77, "gamma": 89.38}, "sites": [["Tl", "2i", 0.2401, 0.2315, 0.1246], ["P", "2i", 0.276, 0.5191, 0.4984], ["Cl", "2i", 0.2479, 0.7463, 0.0169], ["Cl", "2i", 0.258, 0.7979, 0.6087], ["Cl", "2i", 0.2793, 0.6941, 0.3277]], "relaxed_in": "r²SCAN+rVV10", "before_relaxation": {"source": "a calculated one from the Alexandria database", "space_group": "P-1", "cell": {"a": 5.188, "b": 6.164, "c": 11.554, "alpha": 86.7, "beta": 84.38, "gamma": 89.23}, "sites": [["Tl", "2i", 0.2272, 0.24, 0.1006], ["P", "2i", 0.2789, 0.5212, 0.4973], ["Cl", "2i", 0.2425, 0.7477, 0.0379], ["Cl", "2i", 0.2506, 0.7864, 0.6001], ["Cl", "2i", 0.3051, 0.6639, 0.3309]]}}, "values": {"formation_energy_eV_per_atom": -0.87, "energy_above_hull_meV_per_atom": 83, "cohesive_energy_eV_per_atom": 2.84, "band_gap_eV": 1.46, "gap_is_direct": false, "least_direct_gap_eV": 1.5, "density_g_per_cm3": 3.61, "volume_Å3_per_atom": 31.46, "magnetic_order": "none", "formation_energy_with_spin_orbit_eV_per_atom": -0.836, "band_gap_with_spin_orbit_eV": 1.46, "least_direct_gap_with_spin_orbit_eV": 1.49, "dimensions_of_bonding": 2, "is_polar": false, "nearest_neighbours_Å": {"P–Cl": 2.06, "Tl–Cl": 2.99}, "neighbours": {"Tl": "4 Cl (2 at 2.99, 1 at 3.02 and 1 at 3.06 Å) [TlCl₄, all to one side, with angles of 77 to 134°; 2 more Cl at 3.59 to 3.61 Å]", "P": "2 Cl at 2.06 Å (103° apart) and 1 P at 2.29 Å", "Cl1": "4 Tl (2 at 2.99, 1 at 3.02 and 1 at 3.06 Å)", "Cl2": "1 P at 2.06 Å", "Cl3": "1 P at 2.06 Å"}, "lowest_mixture_of_other_formulas": [{"formula": "PCl3", "space_group": "P2_12_12_1", "share_of_atoms": 0.533, "formation_energy_eV_per_atom": -0.875, "structure_is_by_analogy": true}, {"formula": "TlCl", "space_group": "Pm-3m", "share_of_atoms": 0.4, "formation_energy_eV_per_atom": -1.214, "structure_is_from": "the Materials Project"}, {"formula": "P", "share_of_atoms": 0.067}], "energy_above_that_mixture_meV_per_atom": 83}, "notes_on_the_results": {"notes": ["DFT reaches this structure both by itself and after a learned potential has taken the relaxation's first steps. No distortion of lower symmetry was looked for, except any that an order of spins or orbitals brings, so the crystal may be unstable against one.", "Through its 4 Cl, Tl shares edges with 4 Tl, and corners with 4 Tl (Tl–Cl–Tl 117 to 134°). That count leaves out P.", "The strongest bonds, judged by their lengths, form layers and separate P₂Cl₄ groups, and the shortest contact between those is P–P at 2.82 Å. That joins two of one kind of part, and not parts of different kinds.", "No moments survive from a start with parallel spins.", "The band gap is indirect, from the zone-boundary point k = (0.5, 0.5, 0.5) to the zone-boundary point k = (0.5, 0, 0). The least direct gap lies at the zone-boundary point k = (0.5, 0.5, 0). Here k is in the reciprocal axes of the conventional cell."]}, "run_times": {"relaxation_and_ground_state": ["The learned potential PET-MAD, first guess at the structure, which DFT may not use (10 atoms): 11 s on 4 vCPUs (AMD EPYC).", "Our DFT code, r²SCAN+rVV10 single point, 2 runs (10 atoms, spin-polarised): 5 s (32 k-points) and 8 s (30 k-points) on 16 vCPUs.", "Our DFT code, r²SCAN+rVV10 single point (10 atoms, 24 k-points): 10 s on 4 vCPUs (Intel Xeon).", "Our DFT code, r²SCAN+rVV10 relaxation, 5 runs (10 atoms): from 8 s (32 k-points, 2 steps) to 16 s (32 k-points, 10 steps) on 16 vCPUs (Intel Xeon), summing to 56 s.", "Our DFT code, r²SCAN+rVV10 single point with band energies, 2 runs (10 atoms, 32 k-points): 6 s (bands at 52 k-points) and 8 s (bands at 133 k-points) on 16 vCPUs.", "Our DFT code, r²SCAN+rVV10 single point with band energies (10 atoms, 32 k-points, bands at 15 k-points): 12 s on 4 vCPUs (Intel Xeon).", "Our DFT code, r²SCAN+rVV10+SOC single point with band energies (10 atoms, 24 k-points, bands at 13 k-points): 12 s on 16 vCPUs (Intel Xeon).", "Together these used 28 vCPU-minutes."]}}